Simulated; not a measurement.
{"formula": "Ti6Si2S", "space_group": "P-62m", "property": "optical response and colour of a metal", "method": {"name": "r²SCAN", "program": "dft", "known_error": "In our tests on 21 metals, its reflectance near 633 nm missed the measured one by 4 percentage points in the median, but by 19 to 28 in copper, TiN and AuAl₂, and in an earlier test by 38 in VN."}, "notes": ["The spectrum is that of independent particles, without local fields or spin–orbit coupling. The free electrons' damping isn't calculated, but taken as 0.1 eV. The transitions between bands are smeared by 0.1 eV, and their lifetimes, which would smooth peaks and dips, are left out.", "A reflectance is a flat surface's at normal incidence, and the colour is that of its mirror reflection in daylight. They and ε are means over polarisations. The film is free-standing and has that mean ε, and the sunlight is AM1.5G. The sphere is far smaller than the wavelength, and a value for a range is a mean over photon energy. The dip is the lowest clear local minimum from 390 to 750 nm, and its place is only rough.", "The lowest plasmon is taken as the first energy at which ε₁ rises through zero with an ε₂ under 2, or under 5 if that zero is sharp. The strongest peak of energy loss can lie far higher. Over 8 eV ε₁ often grazes zero, so the plasmon can be many eV wide, and another zero could have counted. Its energy hasn't been tested against measurement."], "values": {"unscreened_plasma_energy_of_free_electrons_eV": 1.87, "least_unscreened_plasma_energy_over_polarisations_eV": 1.76, "polarisation_of_plasmon_and_onset": "along c", "lowest_plasmon_eV": 8.63, "interband_onset_eV": null, "reflectance_percent": {"450 nm": 51, "550 nm": 49, "633 nm": 60, "650 nm": 61}, "permittivity_at_633_nm": {"ε1": -6.3, "ε2": 19}, "dip_in_reflectance": {"wavelength_nm": 510, "reflectance_percent": 45}, "interband_ε2": {"0.5 eV": 62, "0.75 eV": 43, "1 eV": 38, "1.25 eV": 45, "1.5 eV": 41, "2 eV": 18, "3 eV": 16, "5 eV": 7.4}, "plasmonic_quality_−ε1/ε2_at_633_nm": 0.33, "colour_CIELAB": {"L*": 77, "a*": 9, "b*": 2, "C*": 9}, "sunlight_absorbed_by_an_opaque_piece_percent": 41, "daylight_through_a_10_nm_film_percent": 29, "width_of_hyperbolic_range_eV": 0.0, "absorption_of_a_small_sphere_in_water_um2_per_um3": {"400 to 700 nm": 15, "700 to 1350 nm": 3.6}, "mean_interband_ε2_from_800_to_2500_nm": 44}, "structure": {"cell": {"a": 6.749, "c": 3.439}, "sites": [["Ti", "3f", 0.2532, 0, 0], ["Ti", "3g", 0.5993, 0, 0.5], ["Si", "2c", "1/3", "2/3", 0], ["S", "1b", 0, 0, 0.5]], "relaxed_in": "r²SCAN", "starting_structure": "a guess, made by putting other elements into another crystal's structure, and relaxing or resizing it with learned potentials"}, "ground_state": {"method": "r²SCAN", "program": "dft", "energy_above_hull_meV_per_atom": 2, "magnetic_order": "none"}, "notes_on_the_results": {"notes": ["The free electrons' plasma energy is 1.87 eV (1.8 across c and 2.1 along c). The plasmon is given for light polarised along c, where the crystal conducts best. That polarisation's ε₁ first rises through zero at 0.57 eV, but with an ε₂ of 45 that is too damped to count as a plasmon. The lowest zero that is sharp, or has little loss, is the plasmon at 8.63 eV.", "Up to 8 eV, the mean ε₂ of the transitions between bands has local peaks of 18 at 2.7 eV and 9.6 at 5.4 eV. For light polarised along c, the ε₂ of the transitions between bands is already over 1 at 0.3 eV, the lowest energy that is looked at, so no onset is given. A clear window, in which it stays under 1 just above the plasmon, is looked for only where the plasmon lies under 5 eV.", "At 633 nm, depending on the polarisation, it reflects 62% across c and 55% along c, a contrast of 8 points by the unrounded values.", "Between 0.5 and 5 eV, a small sphere of it in water absorbs with its most prominent peak at 4.80 eV, where its cross-section for each volume is 59 μm² per μm³ and ε is −1.9 + 6.6i for the polarisation that absorbs most. The sphere's plasmon needs ε₁ near −3.5 and a small ε₂.", "From 2.75 eV to 3.61 eV, ε₁ is negative for one polarisation and positive for another, and that is the widest of several such stretches. But to count as hyperbolic it has to be larger in size than ε₂ in both, and no such range is 0.05 eV wide. Within that stretch it comes nearest at 3.44 eV, where ε is −2.6 + 13i across c and 2.3 + 14i along c."]}, "run_times": {"this_property": ["r²SCAN single point with independent-particle optics (9 atoms, 637 k-points, 116 bands, k·p interpolation between the k-points): 89 s on 4 vCPUs (AMD EPYC)."]}}